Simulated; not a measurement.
{"formula": "Ag5SbS4", "space_group": "Cmc2_1", "property": "surface energy and band edges", "of": {"face": "(0 0 1)", "terminations": ["half a plane of Ag2S, with Sb at 0.82 Å beneath it as cut", "half a plane of Ag2S, with 2 Ag at 1.68 Å beneath it as cut"]}, "method": {"name": "r²SCAN on a slab", "program": "dft"}, "notes": ["The cut leaves half of one plane on each side, and a face that ends in a whole plane can have very different values.", "The cut breaks 9.3 Ag–S (2.48 to 3.00 Å) bonds per nm², besides 4.1 Ag–Ag (2.95 to 3.02 Å) and 3.1 Ag–S (3.10 to 3.39 Å) contacts, for the two new faces together.", "The slab's two sides differ, so its energy and stress are their means, and any pair of numbers is in the order of the terminations.", "The slab is bare and stoichiometric. A learned potential (PET-OMat) chose its cut.", "The values leave out spin–orbit coupling.", "The remaining notes are on the crystal's structure and ground state.", "r²SCAN puts Cu's and Ag's filled d levels too high, so such a compound's gap is typically 0.6 to 1.1 eV too narrow, and can close."], "caution": "Some of these results are doubtful; see the notes after them.", "structure": {"cell": {"a": 7.79, "b": 12.387, "c": 8.811}, "sites": [["Ag", "4a", 0, 0.1426, 0], ["Ag", "8b", 0.1927, 0.0592, 0.3485], ["Ag", "8b", 0.1845, 0.3776, 0.161], ["Sb", "4a", 0, 0.3267, 0.5645], ["S", "4a", 0, 0.0254, 0.6522], ["S", "4a", 0, 0.4843, 0.9713], ["S", "8b", 0.2318, 0.2659, 0.3974]], "relaxed_in": "r²SCAN", "starting_structure": "a measured one from the Crystallography Open Database", "slab": {"atoms": 120, "thickness_A": 26.4, "surface_cell": {"a": 7.79, "b": 12.39, "gamma": 90.0}}}, "values": {"mean_surface_energy_J_per_m2": null, "ionisation_energy_eV": null, "electron_affinity_eV": null}, "ground_state": {"method": "r²SCAN", "program": "dft", "energy_above_hull_meV_per_atom": 8, "magnetic_order": "none"}, "notes_on_the_results": {"notes": ["As cut, the slab has an electric field inside, from a polar cut or from charge that passes between its sides, and it wasn't relaxed. Another termination of this face needn't have one. Such a field tilts a slab's levels, and makes its energy depend on its thickness. So its figures are unreliable, and none is given as a value."], "on_the_method": {"known_error": "None applies, since it gives no value."}}, "run_times": {"this_property": ["The learned potential PET-OMat, first guess at the structure, which DFT may not use (20 atoms): 7 s on 4 vCPUs (Intel Xeon).", "The learned potential PET-OMat, screening and relaxations of candidate slabs, 4 runs (at most 128 atoms): from 2.4 min (1 face) to 12 min (15 faces) on 16 vCPUs (AMD EPYC), summing to 21 min.", "r²SCAN relaxation in a fixed cell, 6 runs (cell with vacuum): from 38 s (40 atoms, 6 k-points, 6 steps) to 1.7 min (60 atoms, 6 k-points, 8 steps) on 16 vCPUs (AMD EPYC), summing to 6.1 min.", "r²SCAN single point, 13 runs: from 18 s (40 atoms, 9 k-points, cell with vacuum) to 6.8 min (120 atoms, 20 k-points, cell with vacuum) on 16 vCPUs (AMD EPYC), summing to 20 min.", "r²SCAN single point, 7 runs: from 18 s (20 atoms, 3×3×3 k-mesh) to 47 s (40 atoms, 4 k-points, cell with vacuum) on 4 vCPUs (AMD EPYC), summing to 4.1 min.", "r²SCAN single point with band energies, 3 runs (cell with vacuum): from 94 s (60 atoms, 6 k-points, bands at 17 k-points) to 3.6 min (100 atoms, 6 k-points, bands at 14 k-points) on 16 vCPUs (AMD EPYC), summing to 6.9 min.", "r²SCAN single point with band energies, 2 runs (20 atoms, bands at 1 k-point): 19 s (3×3×3 k-mesh) and 24 s (45 k-points) on 4 vCPUs (AMD EPYC).", "HSE06 single point with band energies (20 atoms, 45 k-points, bands at 1 k-point): 64 s on 16 vCPUs (AMD EPYC).", "HSE06 single point, 2 runs (cell with vacuum): 86 s (40 atoms, 4 k-points) and 1.8 min (60 atoms, 2 k-points) on 16 vCPUs (AMD EPYC).", "Together these used 16 vCPU-hours.", "These runs were for 6 cuts of its faces together."]}}